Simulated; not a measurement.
{"formula": "Y2ScN3", "space_group": "P-3m1", "property": "point defect", "of": {"defect": "Mg on Sc's site"}, "method": {"name": "r²SCAN supercell at one k-point, searched from several starting structures in PBEsol, relaxed in VASP, given its energies by single points in our DFT code, corrected for its size, and set against HSE06's band edges", "program": "VASP 6.6.1 for the supercells' structures, with our DFT code for their energies, our DFT code for the band edges and the permittivity, and pydefect 0.10.1 for the correction", "known_error": "Twenty-four acceptors' levels were 0.26 eV from measured ones on average, and mostly too deep; formation energies were 0.5 eV off for Schottky and Frenkel pairs, nearly all in halides, and a like calculation of neutral oxygen vacancies was 0.8 eV off. All those tests but the oxygen vacancies' had VASP's energies for the supercells, and not our DFT code's. The cells weren't relaxed again in our DFT code, which would usually change the energies only slightly."}, "notes": ["Charges from +1 to −1 were calculated, in a supercell of 54 atoms whose images lie 10.1 Å apart. There, at one mean-value k-point, away from Γ, VASP relaxed nine defect structures with PBEsol, and then, with r²SCAN, the best at each charge that the defect held. A relaxation stops, often at its first step in the second functional, once it is predicted to gain under 4 meV more in the first or 8 meV in the second, and that gain is counted. One that runs out of steps may have up to 50 meV left. The size correction (after Kumagai and Oba) uses a static permittivity of 67 to 70 by axis.", "Only the nearest neighbours are listed, so longer bonds may be left out."], "caution": "Some of these results are doubtful; see the notes after them.", "structure": {"cell": {"a": 3.373, "c": 8.256}, "sites": [["Y", "2d", "1/3", "2/3", 0.3266], ["Sc", "1a", 0, 0, 0], ["N", "1b", 0, 0, 0.5], ["N", "2d", "1/3", "2/3", 0.8458]], "relaxed_in": "r²SCAN", "starting_structure": "a calculated one from the Open Quantum Materials Database"}, "values": {"host_band_gap_eV": 0.99, "stable_charges": [0, -1], "transition_levels": [{"charges": "0/-1", "above_valence_band_eV": 0.0, "below_conduction_band_eV": 0.99, "kind": "shallow acceptor"}], "formation_energy_with_fermi_level_at_valence_band_top_eV": {"0": 1.56, "-1": 1.56}, "formation_energy_with_fermi_level_in_mid_gap_eV": 1.06, "growth_for_these_energies": {"favours_the_defect": "most", "chemical_potentials_from_elements_at_0_K_eV": {"Mg": -0.85, "Sc": -3.33}, "in_equilibrium_with": ["the phases into which the crystal would decompose, in its place", "N₂ gas at 1000 K and 1 bar", "solid ScN from the Materials Project", "solid Mg₃N₂ from the Materials Project"]}}, "ground_state": {"method": "r²SCAN", "program": "our DFT code", "energy_above_hull_meV_per_atom": 51, "magnetic_order": "none"}, "notes_on_the_results": {"notes": ["Aligned by the mean electrostatic potential, HSE06's valence-band top lies 0.45 eV below r²SCAN's, and its conduction-band bottom 0.07 eV above r²SCAN's, whose gap is 0.46 eV with the supercell's settings. Unless it is said below, a deep level stays put while those edges move, so its depth changes by that edge's shift.", "The formation energies and levels are from single points in our DFT code with r²SCAN, at the same k-point, on the structures that VASP relaxed: the perfect cell's and the defect's at charges of +1 and −1. The elements' energies are our DFT code's too, as the chemical potentials are. The structures, the spins, the orbitals that decide which states count and the band masses are VASP's. So are r²SCAN's own gap and band edges above.", "The level (0/−1) is shallow: no deeper state of its hole was found by a search that began in PBEsol, and a hydrogen-like model with a calculated band mass of 0.46 free-electron masses binds it by under 0.01 eV.", "At a charge of −1, it has 6 N at 2.38 Å, where Sc had 6 N at 2.33 Å.", "These energies put the crystal 51 meV per atom above its competing phases of other formulas, so it is taken as level with them, which narrows the chemical potentials' range or fixes them.", "With the Fermi level at the valence-band top, the formation energy is 3.29 eV at a charge of +1. By these runs that charge is never stable, and in a larger cell the defect may not keep it.", "N₂ is taken as no richer than at 1000 K and 1 bar, and all else is at 0 K. No growth is in equilibrium with so unstable a crystal. Its own atoms' chemical potentials are on average 0.05 eV higher than those that are used, and one element's may be many times that, which would shift the formation energies, but not the levels.", "The remaining notes are on the crystal's structure and ground state.", "In r²SCAN, a gap as narrow as this crystal's is often half the real one, or less."]}, "run_times": {"this_property": ["Our DFT code, r²SCAN single point, 4 runs: from 4 s (6 atoms, 144 k-points) to 32 s (54 atoms, 1 k-point, charged cell) on 4 vCPUs (Intel Xeon), summing to 93 s.", "Our DFT code, HSE06 single point with band energies (6 atoms, 243 k-points, bands at 1 k-point): 21 s on 16 vCPUs (AMD EPYC).", "Our DFT code, r²SCAN single point with band energies (6 atoms, 243 k-points, bands at 4 k-points): 7 s on 4 vCPUs (Intel Xeon Platinum 8488C).", "Our DFT code, r²SCAN DFPT Γ-point phonons, permittivity and Born charges with their ground state (6 atoms, 243 k-points, 1,125-point k-mesh for the density and further k-points of its own for the field's response): 87 s on 4 vCPUs (AMD EPYC 9R45).", "pydefect, finite-size charge corrections, 9 runs: 1 to 3 s each on 4 vCPUs (AMD EPYC), summing to 17 s.", "Its runs, timed or not, include those on the perfect crystal, and any on an element, but not those behind its hull of competing phases."]}}